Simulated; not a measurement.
{"material": "amorphous SiO₂/largely crystalline HfO₂ with an oxide layer of 50% Pb and 50% Sr", "family": "dipole layers between amorphous silica and largely crystalline hafnia", "design": {"dopant": "Sr", "codopant": "Pb", "share": 50}, "added_cations_1e14_per_cm2": {"Pb": 3.63, "Sr": 3.63}, "method": "Learned potentials made this structure. NEP89 quenched the two films, and PET-MAD relaxed them, and then, with every mass set to 25 u, melted the middle of the stack at 5000 K, held it at 3200 K for 4.5 ps, cooled it to 1400 K in 9 ps and then to 100 K, and relaxed it. r²SCAN at 500 eV (PAW, Γ point, dipole correction) then relaxed it for up to 12 steps, towards 0.12 eV/Å. Atoms tagged 0 stayed where the potentials put them, and those tagged 2 moved as one body. The undoped stacks' and crystalline oxides' values were calculated beforehand in the DFT code, with the same PAW files. A threshold shift is the vacuum step of a blank, which is the same stack with a layer of HfO₂, less this stack's.", "check_against_measurements": "This method missed its check: for six elements, differences between mean shifts were 0.32 V off, where 0.25 was allowed and predicting no change gives 0.44. That supports a large change's direction, and not its size. The other quantities are unchecked. No measured shift was compared for Pb. Measured with Sr alone, in other stacks: the most negative of five caps of unknown dose (Kirsch et al., Applied Physics Letters, 2008), whose shifts were 0.25 to 0.6 V in size (Sivasubramani et al., VLSI Symposium 2007).", "limits": "There is no silicon channel, gate metal or fixed charge, and the layer was put at the interface by hand. The potentials have no explicit long-range electrostatics. PET-MAD's energies favour large dipoles more than r²SCAN's do, so it probably exaggerates differences between layers. The slab's free faces can set its gap. The melt's height is fixed by an assumed volume for each oxide, which the added thickness mostly repeats.", "note": "This is one small glass. Its step scatters from glass to glass by 0.6 to 1.2 V, depending on the layer, so only the mean of many is a prediction. A state's shares are as the DFT code divides it among the atoms, and another division would give other shares.", "zero_of_the_shifts": "The blank only adds HfO₂ to HfO₂, which should shift nothing, yet its vacuum step lies 0.26 ± 0.05 V from that of the stack with no layer, for an unknown cause. So the zero of these shifts is unsure by about that much, and those from the blank were mostly more negative than the measured ones.", "threshold_shift_of_all_cells_V": {"mean": -1.064, "standard_error": 0.081, "cells": 126, "mean_from_the_stack_with_no_layer": -0.791}, "r2SCAN": {"vacuum_step_hafnia_less_silica_eV": -0.555, "slab_gap_eV": 2.769, "highest_filled_state_shares": {"Si": 0.0, "O": 0.7, "Hf": 0.03, "Sr": 0.01, "Pb": 0.26}, "lowest_empty_state_shares": {"Si": 0.01, "O": 0.35, "Hf": 0.02, "Sr": 0.02, "Pb": 0.6}, "threshold_shift_V": -1.223, "largest_force_left_eV_per_angstrom": 0.105, "dopants": {"Pb": {"effective_coordination_number": 3.29, "oxygen_bond_angstrom": 2.303, "share_of_its_oxygens_on_Si": 0.25, "share_of_its_oxygens_on_Hf": 0.67}, "Sr": {"effective_coordination_number": 4.87, "oxygen_bond_angstrom": 2.515, "share_of_its_oxygens_on_Si": 0.31, "share_of_its_oxygens_on_Hf": 0.62}}, "Si_O_Si_bridges": 47, "oxygens_on_one_Si": 3, "O_O_bonds": 0}, "structure_from_the_learned_potentials": {"cell_angstrom": [10.5, 10.5, 29.0], "elements": "Si O O Si O O O O O O O O O O Si O O O O Si O Si O Si O O O Si O O Si O Si Si O O O O O Si O O Si Si Si Si Si O O O O O O Si Si O O O Si Si Si Si O O O O O O Si Si O O O O O Hf O O Hf Hf O O O Hf Hf O Hf O Hf O O Hf O O O O O O O O O O Hf Hf O Hf O Hf Hf Hf O O Hf O O O O O O O O Hf O O O O O O Hf O O Hf O Hf Hf O Hf O Hf Hf Hf O O O Sr O O Pb Sr Pb O O Sr O O Pb Sr Pb O O", "tags": "0110000011001011011111110101001001100110111010111110011011000011000001101222211212122212221112222212212111211111211122111211212112221111222121221111111111111111", "positions_angstrom": [[5.218, 5.362, 7.833], [0.691, 6.135, 11.721], [8.671, 3.704, 9.229], [4.324, 3.213, 5.944], [1.137, 1.319, 5.76], [6.629, 0.207, 5.962], [0.399, 10.289, 7.914], [4.559, 6.758, 7.274], [3.581, 2.838, 9.787], [2.352, 1.074, 12.283], [2.836, 3.386, 5.302], [2.194, 7.564, 6.49], [0.691, 8.11, 9.891], [7.838, 1.337, 8.08], [2.326, 2.159, 8.938], [9.271, 6.234, 9.866], [4.456, 1.588, 6.073], [9.048, 9.383, 9.656], [5.177, 6.917, 11.722], [8.802, 1.508, 12.135], [5.368, 5.617, 9.406], [3.876, 10.274, 9.016], [2.778, 0.756, 8.362], [4.953, 2.81, 10.675], [0.028, 6.51, 5.342], [8.682, 10.369, 12.349], [10.154, 7.907, 7.495], [10.262, 7.122, 10.827], [5.563, 3.87, 5.068], [4.366, 4.037, 7.367], [1.294, 2.091, 11.628], [4.326, 9.26, 6.122], [7.028, 4.199, 5.77], [9.687, 4.934, 8.962], [9.308, 7.968, 11.829], [3.38, 8.829, 8.486], [7.637, 2.713, 5.978], [3.918, 0.0, 10.579], [4.986, 1.766, 11.908], [1.472, 2.885, 6.039], [3.008, 5.67, 10.652], [6.864, 8.859, 11.158], [5.793, 8.347, 12.315], [0.607, 7.782, 6.172], [1.565, 4.992, 10.935], [0.201, 0.11, 6.293], [8.44, 9.221, 11.18], [5.068, 4.258, 11.494], [10.384, 1.87, 12.396], [7.874, 2.485, 12.986], [1.7, 3.675, 11.878], [1.792, 2.91, 7.63], [9.182, 0.542, 5.981], [4.614, 5.701, 10.835], [7.795, 2.334, 9.341], [9.522, 5.233, 7.391], [6.256, 2.716, 9.714], [1.14, 1.929, 10.032], [10.381, 8.952, 8.727], [7.81, 1.194, 6.478], [5.103, 0.162, 6.514], [3.623, 8.076, 7.061], [0.721, 4.673, 9.555], [8.474, 1.554, 10.556], [5.194, 0.178, 8.122], [0.514, 9.245, 5.458], [6.644, 5.122, 7.065], [0.252, 3.848, 5.566], [9.777, 5.136, 5.804], [3.965, 0.461, 12.301], [5.13, 4.607, 18.04], [8.309, 4.967, 5.082], [0.297, 1.909, 19.945], [5.455, 8.417, 22.107], [5.456, 5.698, 21.923], [1.958, 6.952, 23.504], [1.957, 5.699, 21.923], [3.706, 3.191, 15.992], [8.79, 5.648, 19.761], [5.453, 1.697, 23.496], [7.236, 9.672, 20.294], [3.703, 0.404, 23.861], [5.297, 1.579, 17.76], [7.204, 9.535, 22.393], [0.205, 4.29, 22.41], [1.952, 3.172, 22.114], [3.515, 8.416, 18.494], [7.201, 2.844, 23.93], [8.952, 1.697, 23.499], [8.954, 3.175, 22.118], [6.426, 4.915, 14.158], [3.806, 3.05, 17.94], [1.93, 1.945, 17.901], [7.204, 8.099, 23.927], [1.948, 0.449, 21.91], [8.959, 5.703, 21.929], [8.951, 0.45, 21.91], [1.957, 8.419, 22.106], [9.255, 7.492, 19.123], [0.202, 2.844, 23.932], [5.453, 0.446, 21.909], [4.046, 0.782, 14.0], [3.704, 4.287, 22.403], [1.991, 0.707, 19.699], [0.226, 4.75, 20.191], [5.451, 5.406, 19.811], [3.706, 8.101, 23.925], [2.139, 5.666, 19.833], [7.325, 1.642, 17.29], [0.301, 3.254, 18.252], [3.753, 1.746, 19.751], [6.896, 6.74, 19.411], [5.455, 6.951, 23.506], [7.065, 0.393, 15.743], [3.683, 4.39, 20.324], [1.973, 9.791, 18.163], [7.201, 0.402, 23.866], [3.708, 5.656, 23.878], [3.623, 9.746, 20.245], [0.047, 8.086, 16.366], [0.346, 3.566, 16.184], [3.706, 9.535, 22.389], [7.223, 4.426, 20.317], [3.931, 6.857, 19.688], [7.206, 5.656, 23.883], [2.082, 4.533, 18.19], [8.956, 8.422, 22.115], [0.191, 9.823, 20.156], [9.087, 0.714, 19.75], [5.455, 3.171, 22.111], [0.213, 5.656, 23.886], [1.951, 1.697, 23.497], [9.288, 4.763, 18.061], [5.395, 0.508, 19.688], [7.357, 8.474, 18.568], [8.858, 9.878, 18.102], [0.206, 9.537, 22.391], [0.2, 0.402, 23.866], [8.958, 6.954, 23.511], [0.157, 8.678, 18.227], [7.204, 4.289, 22.408], [3.647, 7.541, 16.726], [3.702, 2.845, 23.927], [0.21, 8.1, 23.925], [1.945, 1.868, 15.307], [4.574, 9.388, 12.576], [9.269, 1.904, 17.96], [7.555, 4.787, 12.455], [1.654, 6.175, 16.352], [5.614, 6.114, 16.079], [6.532, 8.211, 13.738], [7.163, 7.77, 16.702], [5.701, 2.617, 14.471], [5.414, 9.361, 18.38], [7.314, 3.288, 16.314], [8.906, 4.682, 15.85], [8.529, 8.937, 15.121], [5.129, 9.641, 15.298], [7.199, 1.502, 19.426], [1.573, 7.249, 18.702]]}, "structure_after_r2SCAN": {"cell_angstrom": [10.5, 10.5, 29.0], "elements": "Si O O Si O O O O O O O O O O Si O O O O Si O Si O Si O O O Si O O Si O Si Si O O O O O Si O O Si Si Si Si Si O O O O O O Si Si O O O Si Si Si Si O O O O O O Si Si O O O O O Hf O O Hf Hf O O O Hf Hf O Hf O Hf O O Hf O O O O O O O O O O Hf Hf O Hf O Hf Hf Hf O O Hf O O O O O O O O Hf O O O O O O Hf O O Hf O Hf Hf O Hf O Hf Hf Hf O O O Sr O O Pb Sr Pb O O Sr O O Pb Sr Pb O O", "tags": "0110000011001011011111110101001001100110111010111110011011000011000001101222211212122212221112222212212111211111211122111211212112221111222121221111111111111111", "positions_angstrom": [[5.218, 5.362, 7.833], [0.702, 6.098, 11.67], [8.588, 3.746, 9.205], [4.324, 3.213, 5.944], [1.137, 1.319, 5.76], [6.629, 0.207, 5.962], [0.399, 10.289, 7.914], [4.559, 6.758, 7.274], [3.586, 2.754, 9.741], [2.408, 1.046, 12.333], [2.836, 3.386, 5.302], [2.194, 7.564, 6.49], [0.708, 8.111, 9.874], [7.838, 1.337, 8.08], [2.323, 2.1, 8.908], [9.272, 6.25, 9.843], [4.456, 1.588, 6.073], [9.048, 9.368, 9.618], [5.201, 6.726, 11.699], [8.823, 1.445, 12.086], [5.376, 5.549, 9.398], [3.844, 10.284, 8.964], [2.771, 0.739, 8.231], [4.945, 2.685, 10.641], [0.028, 6.51, 5.342], [8.568, 10.32, 12.257], [10.154, 7.907, 7.495], [10.286, 7.11, 10.798], [5.563, 3.87, 5.068], [4.366, 4.037, 7.367], [1.317, 2.001, 11.63], [4.326, 9.26, 6.122], [7.028, 4.199, 5.77], [9.65, 4.93, 8.959], [9.35, 7.964, 11.812], [3.38, 8.829, 8.486], [7.637, 2.713, 5.978], [3.756, 0.036, 10.506], [5.038, 1.6, 11.835], [1.472, 2.885, 6.039], [2.986, 5.562, 10.588], [6.88, 8.674, 10.972], [5.82, 8.19, 12.153], [0.607, 7.782, 6.172], [1.533, 4.92, 10.894], [0.201, 0.11, 6.293], [8.412, 9.15, 11.115], [5.005, 4.116, 11.448], [10.418, 1.684, 12.388], [7.926, 2.451, 12.93], [1.638, 3.613, 11.852], [1.792, 2.91, 7.63], [9.182, 0.542, 5.981], [4.59, 5.556, 10.807], [7.802, 2.331, 9.337], [9.522, 5.233, 7.391], [6.257, 2.642, 9.7], [1.175, 1.827, 10.027], [10.381, 8.952, 8.727], [7.81, 1.194, 6.478], [5.103, 0.162, 6.514], [3.623, 8.076, 7.061], [0.669, 4.604, 9.535], [8.576, 1.577, 10.503], [5.194, 0.178, 8.122], [0.514, 9.245, 5.458], [6.644, 5.122, 7.065], [0.252, 3.848, 5.566], [9.777, 5.136, 5.804], [4.007, 0.284, 12.22], [5.421, 3.713, 17.812], [8.309, 4.967, 5.082], [0.482, 1.165, 19.642], [5.681, 7.649, 21.752], [5.682, 4.93, 21.568], [2.184, 6.185, 23.15], [2.183, 4.931, 21.568], [3.766, 2.665, 15.801], [9.016, 4.934, 19.398], [5.679, 0.929, 23.141], [7.481, 8.942, 19.928], [3.929, -0.364, 23.506], [5.458, 0.86, 17.418], [7.43, 8.767, 22.038], [0.431, 3.522, 22.056], [2.178, 2.404, 21.759], [3.746, 7.681, 18.177], [7.428, 2.077, 23.576], [9.178, 0.929, 23.144], [9.181, 2.408, 21.763], [6.071, 4.657, 13.971], [3.959, 2.342, 17.73], [2.086, 1.211, 17.631], [7.43, 7.331, 23.572], [2.174, -0.319, 21.555], [9.185, 4.936, 21.574], [9.178, -0.318, 21.555], [2.183, 7.651, 21.752], [9.483, 6.779, 18.797], [0.428, 2.076, 23.577], [5.679, -0.322, 21.554], [4.174, 0.398, 13.882], [3.931, 3.519, 22.048], [2.175, -0.061, 19.374], [0.437, 3.988, 19.83], [5.699, 4.682, 19.474], [3.932, 7.333, 23.571], [2.373, 4.948, 19.508], [7.486, 1.192, 17.016], [0.496, 2.546, 17.998], [3.945, 0.978, 19.456], [7.117, 5.957, 18.826], [5.682, 6.183, 23.151], [7.373, -0.084, 15.52], [3.902, 3.64, 19.96], [2.216, 9.049, 17.799], [7.428, -0.365, 23.511], [3.934, 4.888, 23.523], [3.83, 8.976, 19.903], [0.307, 7.35, 16.017], [0.552, 2.887, 15.891], [3.932, 8.768, 22.034], [7.466, 3.719, 19.972], [4.169, 6.106, 19.345], [7.432, 4.888, 23.528], [2.28, 3.802, 17.896], [9.182, 7.654, 21.76], [0.441, 9.076, 19.817], [9.288, -0.026, 19.405], [5.681, 2.404, 21.757], [0.439, 4.889, 23.531], [2.178, 0.929, 23.143], [9.519, 4.088, 17.694], [5.603, -0.224, 19.348], [7.642, 7.791, 18.218], [9.184, 9.161, 17.77], [0.433, 8.77, 22.036], [0.426, -0.365, 23.512], [9.184, 6.186, 23.156], [0.416, 7.93, 17.87], [7.43, 3.522, 22.053], [3.981, 6.761, 16.423], [3.929, 2.077, 23.572], [0.436, 7.332, 23.57], [2.137, 1.174, 15.082], [4.576, 9.184, 12.242], [9.431, 1.248, 17.659], [7.486, 4.758, 12.504], [2.018, 5.363, 16.001], [5.98, 5.508, 16.058], [6.641, 8.069, 13.523], [7.378, 7.448, 16.287], [5.718, 2.263, 14.313], [5.632, 8.631, 18.071], [7.512, 2.814, 15.977], [9.233, 4.026, 15.474], [8.826, 8.52, 14.812], [5.457, 9.165, 15.304], [7.386, 0.797, 19.126], [1.832, 6.51, 18.356]]}, "run_times": ["melt and quench of 2 cells with the learned potential PET-MAD, 64 runs (160 atoms): 3,573 to 6,079 s each on 4 vCPUs (AMD EPYC, Intel Xeon).", "r²SCAN relaxation, 128 runs (160 atoms): 104 to 586 s each on 16 vCPUs (AMD EPYC, Intel Xeon).", "HSE06 single point, 4 runs (160 atoms): 405 to 635 s each on 16 vCPUs (AMD EPYC)."]}